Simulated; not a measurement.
{"formula": "V3IrPt2", "space_group": "Imma", "property": "orbital make-up of the electronic states", "method": {"name": "r²SCAN, with Löwdin's projections of the states", "program": "our DFT code", "known_error": "In our tests on 61 crystals, our DFT code and VASP agreed within 0.05 eV on a centre and 1 point on a share nine times in ten, but another choice of orbitals often changes a share by 10 to 60% of itself, and typically moves a centre by 0.1 eV, or by 0.3 for an early metal's d and 0.7 for a metal's p."}, "notes": ["Our DFT code projects the states on free atoms' orbitals, made orthogonal by Löwdin's method, and our own script averages over energy, so counts and shares are approximate.", "A shell's centre is the mean energy of the middle 80% of its filled states, over all its element's atoms, and its marks are the means around their 10% and 90% points. Its count includes its share of the bonds, so a formally empty shell has one too.", "Energies are from the Fermi level, and states are counted down to −12 eV, or −17 for V 3d. A shell may have gaps between its marks, so its centre is a mean and needn't be a level. Weight in a distant band can pull a mark far out, and the centre too.", "Densities of states are of both spins, and are converged to about 5%, except beside narrow peaks and in dips. Those at the Fermi level are averaged over about 0.1 eV, so beside a steep edge they take in its tail.", "The rest of the states lies in shells that aren't named, such as most elements' outer s, or in no orbital, as between the atoms. Most metals' empty p shells aren't projected on, so their neighbours' counts and shares take in part of that weight.", "These states are calculated without spin–orbit coupling, which would split Ir 5d and Pt 5d.", "The remaining notes are on the crystal's structure and ground state.", "r²SCAN can give a metal moments that are too large, or that the real one lacks, and can choose the wrong order."], "values": {"filled_shells": {"V 3d": {"electrons_per_atom": 3.9, "centre_eV": -2.04, "lower_mark_eV": -5.4, "upper_mark_eV": -0.4}, "Ir 5d": {"electrons_per_atom": 7.9, "centre_eV": -3.63, "lower_mark_eV": -5.8, "upper_mark_eV": -1.4}, "Pt 5d": {"electrons_per_atom": 8.8, "centre_eV": -4.38, "lower_mark_eV": -6.2, "upper_mark_eV": -2.0}}, "states_at_the_fermi_level_per_eV_per_atom": 0.59, "mean_states_per_eV_per_atom_in_ranges_from_the_fermi_level": {"−1.5 to 0 eV": 1.0, "−0.3 to 0 eV": 0.67, "0 to 0.3 eV": 0.62, "0 to 1.5 eV": 1.08}, "shares_at_the_fermi_level_percent": {"V 3d": 75, "Pt 5d": 9, "Ir 5d": 7, "the rest": 9}, "states_at_the_fermi_level_per_eV_per_atom_of_its_element": {"V 3d": 0.89, "Ir 5d": 0.24, "Pt 5d": 0.16}}, "structure": {"cell": {"a": 3.843, "b": 7.59, "c": 11.521}, "sites": [["V", "4a", 0, 0, 0], ["V", "8h", 0, 0.0075, 0.3314], ["Ir", "4e", 0, 0.25, 0.1657], ["Pt", "4e", 0, 0.25, 0.5021], ["Pt", "4e", 0, 0.25, 0.8322]], "relaxed_in": "r²SCAN", "starting_structure": "a calculated one from the Alexandria database"}, "ground_state": {"method": "r²SCAN", "program": "our DFT code", "energy_above_hull_meV_per_atom": 32, "magnetic_order": "ferrimagnetic", "kind_of_order_is_decided_in_this_method": false}, "notes_on_the_results": {"notes": ["Within 1.5 eV of the Fermi level the density of states, per eV and atom and averaged over about 0.1 eV, is highest (1.45) at −1.10 eV. Within 1.5 eV of the Fermi level it is lowest (0.59) at the Fermi level."]}, "run_times": {"this_property": ["Our DFT code, r²SCAN single point with density of states (12 atoms, 10×10×10 k-mesh, 19×19×19 k-mesh for the density of states, spin-polarised): 8.3 min on 16 vCPUs (AMD EPYC)."]}}